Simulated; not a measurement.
{"formula": "MgZn3S4", "space_group": "I-42m", "property": "point defect", "of": {"defect": "F on S's site"}, "method": {"name": "HSE06 supercell at one k-point, with the atoms held where r²SCAN left them after a search in PBEsol, and corrected for its size", "program": "VASP 6.6.1, with our DFT code for the band gap and the permittivities, and pydefect 0.10.1 for the correction"}, "notes": ["Charges from +1 to −1 were calculated, in a supercell of 48 atoms whose images lie 10.2 Å apart. There, at one mean-value k-point, away from Γ, VASP relaxed 13 defect structures with PBEsol, and then, with r²SCAN, the best at each charge that the defect held. A relaxation stops, often at its first step in the second functional, once it is predicted to gain under 4 meV more in the first or 8 meV in the second, and that gain is counted. One that runs out of steps may have up to 50 meV left. The size correction (after Kumagai and Oba) uses a static permittivity of 7.9 to 8.0 by axis.", "Only the nearest neighbours are listed, so longer bonds may be left out.", "The remaining notes are on the crystal's structure and ground state.", "The gap in r²SCAN is typically 20 to 30% too narrow, by our tests."], "caution": "Some of these results are doubtful; see the notes after them.", "structure": {"cell": {"a": 5.459, "c": 10.907}, "sites": [["Mg", "2a", 0, 0, 0], ["Zn", "2b", 0, 0, 0.5], ["Zn", "4d", 0, 0.5, 0.25], ["S", "8i", 0.2423, 0.2423, 0.3718]], "relaxed_in": "r²SCAN", "starting_structure": "a calculated one from the Alexandria database"}, "values": {"host_band_gap_eV": 3.62, "stable_charges": null, "transition_levels": [{"charges": "+1/-1", "above_valence_band_eV": null, "below_conduction_band_eV": null}]}, "ground_state": {"method": "r²SCAN", "program": "our DFT code", "energy_above_hull_meV_per_atom": 17, "magnetic_order": "none"}, "notes_on_the_results": {"notes": ["VASP then ran HSE06 on four of the defect's structures and on the perfect cell, with the atoms held. Those are the states that were stable in r²SCAN or might become so, and the hybrid hasn't tested any other charge. The valence-band top is the perfect cell's highest level, moved by r²SCAN's step from its k-point to the true top, and the gap of 3.6 eV is HSE06's by our DFT code.", "As the Fermi level rises through the gap, the defect's charge seems to go from +1 to −1. (+1/−1) isn't settled: at a charge of 0, the study in r²SCAN, with self-interaction taken out, traps its electron, and the hybrid binds it less than that study does, and by under 0.6 eV if at all, on a structure from that study. Whatever that state's energy, the charges +1 and −1 cross 2.83 eV above the valence-band top and 0.79 eV below the conduction-band bottom, so the donor level is at least that deep. The charge of −1 may not be stable at all, since the state at a charge of 0 may lie lower.", "Counting from the valence-band top, the study from r²SCAN's energies, in the same gap, has (+1/−1) at 2.74 eV.", "At a charge of +1, it has 1 Mg at 1.91 Å and 1 Zn at 2.12 Å, where S had 3 Zn at 2.34 Å and 1 Mg at 2.43 Å (of which 2 Zn are now 2.93 to 3.29 Å away), and lies 0.5 Å off the site. At a charge of −1, it has 1 Mg at 1.87 Å and 1 Zn at 1.98 Å, where S had 3 Zn at 2.34 Å and 1 Mg at 2.43 Å (of which 2 Zn are now 2.81 to 3.01 Å away), and lies 1.2 Å off the site, and 2 Zn atoms have moved 0.6 to 0.8 Å towards the defect's site.", "These further numbers aren't settled. A state at a charge of 0 isn't counted, since a carrier is bound less than in r²SCAN with its self-interaction taken out. If it is counted, then by HSE06's own states, at +1, 0 and −1, the metastable (+1/0) lies 0.43 eV below the conduction-band bottom.", "HSE06 often makes so wide a gap too narrow, by a few tenths of an eV or, in the widest, by over 2 eV, so levels may lie further from one edge or both than is given, and one just inside the true gap may be missed."], "on_the_method": {"known_error": "Twenty donors' levels were 0.13 eV from measured ones on average, but the eight deeper than 0.1 eV were 0.3 off and the worst 1.2."}}, "run_times": {"this_property": ["Our DFT code, r²SCAN single point (8 atoms, 75 k-points): 7 s on 4 vCPUs (AMD EPYC).", "Our DFT code, HSE06 single point (8 atoms, 75 k-points): 20 s on 16 vCPUs (AMD EPYC).", "Our DFT code, r²SCAN single point with band energies (8 atoms, 147 k-points, bands at 4 k-points): 10 s on 4 vCPUs (AMD EPYC).", "Our DFT code, r²SCAN DFPT Γ-point phonons, permittivity and Born charges with their ground state (8 atoms, 5×5×5 k-mesh, further k-points of its own for the field's response): 21 s on 16 vCPUs (AMD EPYC).", "pydefect, finite-size charge corrections, 23 runs: 2 to 4 s each on 4 vCPUs, summing to 58 s.", "Its runs, timed or not, include those on the perfect crystal, and the semilocal search for the defect's structures."]}}